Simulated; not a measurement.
{"formula": "RbBaPuBr6", "space_group": "P-31c", "property": "orbital make-up of the electronic states", "method": {"name": "r²SCAN+U (U = 1 eV on Pu), with Löwdin's projections of the states", "program": "dft", "known_error": "We haven't tested it with a U on an f shell, and without a U another choice of orbitals often changes a share by 10 to 60% of itself, and typically moves a centre by 0.1 eV, or by 0.3 for an early metal's d and 0.7 for a metal's p."}, "notes": ["The DFT code projects the states on free atoms' orbitals, made orthogonal by Löwdin's method, and our own script averages over energy, so counts and shares are approximate.", "A shell's centre is the mean energy of the middle 80% of its filled states, over all its element's atoms, and its marks are the means around their 10% and 90% points. Its count includes its share of the bonds, so a formally empty shell has one too.", "Energies are from the valence-band top, and states are counted down to −12 eV, or −17 for Rb 4p, Ba 5p, Pu 6d and Br 4p. A shell may have gaps between its marks, so its centre is a mean and needn't be a level. Weight in a distant band can pull a mark far out, and the centre too.", "The U lowers the filled states of the shell that it acts on and raises the empty ones, so these figures depend on its size.", "In reality the 5f states of Pu are much changed by spin–orbit coupling and by correlation, which are left out, so their figures are only a rough guide.", "The shares of the highest filled and the lowest empty state are means over any states that are degenerate with them. Those within 0.3 eV can differ, since a flatter band nearby can outweigh that state.", "The rest of the states lies in shells that aren't named, such as most elements' outer s, or in no orbital, as between the atoms. Most metals' empty p shells aren't projected on, so their neighbours' counts and shares take in part of that weight.", "The empty d shell of Ba is projected on for the shares, and not for the counts.", "The d shells of Ba and Pu are wide enough to take in part of the neighbours' states, so their weight in the filled states can be too high.", "These states are calculated without spin–orbit coupling, which would split Ba 5p, Br 4p and Rb 4p.", "The remaining notes are on the crystal's structure and ground state.", "With spin–orbit coupling a gap in r²SCAN+U is usually too narrow, so it needn't be nearer the real one than the gap without.", "r²SCAN+U can choose the wrong magnetic order, or give one to a crystal that really has none."], "caution": "The crystal's structure or ground state is in some doubt; see the notes after the results.", "values": {"filled_shells": {"Rb 4p": {"electrons_per_atom": 6.0, "centre_eV": -9.99, "lower_mark_eV": -10.0, "upper_mark_eV": -10.0}, "Ba 5p": {"electrons_per_atom": 6.0, "centre_eV": -12.06, "lower_mark_eV": -12.7, "upper_mark_eV": -12.0}, "Pu 6d": {"electrons_per_atom": 1.9, "centre_eV": null, "lower_mark_eV": null, "upper_mark_eV": -2.0}, "Pu 5f": {"electrons_per_atom": 5.2, "centre_eV": -0.56, "lower_mark_eV": -1.9, "upper_mark_eV": 0.0}, "Br 4p": {"electrons_per_atom": 5.5, "centre_eV": -1.91, "lower_mark_eV": -2.7, "upper_mark_eV": -1.2}}, "shares_within_0.3_eV_of_the_valence_band_top_percent": {"Pu 5f": 88, "Br 4p": 11, "the rest": 1}, "shares_within_0.3_eV_of_the_conduction_band_bottom_percent": {"Pu 5f": 92, "Br 4p": 6, "the rest": 1}, "shares_of_the_highest_filled_state_percent": {"Pu 5f": 99, "Br 4p": 1}, "shares_of_the_lowest_empty_state_percent": {"Pu 5f": 93, "Br 4p": 5, "Ba 5d": 1, "the rest": 1}, "other_spins_edge_below_the_valence_band_top_eV": 1.13, "other_spins_edge_above_the_conduction_band_bottom_eV": 1.7, "top_and_bottom_have_opposite_spins": false}, "structure": {"cell": {"a": 8.087, "c": 13.82}, "sites": [["Rb", "2b", 0, 0, 0], ["Ba", "2c", "1/3", "2/3", 0.25], ["Pu", "2d", "2/3", "1/3", 0.25], ["Br", "12i", 0.0312, 0.3798, 0.6314]], "relaxed_in": "r²SCAN+U (U = 1 eV on Pu)", "starting_structure": "a calculated one from the Alexandria database"}, "ground_state": {"method": "r²SCAN+U", "program": "dft", "energy_above_hull_meV_per_atom": 44, "magnetic_order": "ferromagnetic", "kind_of_order_is_decided_in_this_method": false}, "notes_on_the_results": {"notes": ["Part of Pu 6d lies far down, among the s bands, which pull its lower mark down to −14.2 eV, and can pull its centre too, which comes out at −4.53 eV, so neither is given as a value.", "The highest energy at which Rb 4p holds most of the states is −9.96 eV, and the next band begins 6.75 eV above that. The highest energy at which Ba 5p holds most of the states is −12.01 eV, and the next band begins 2.00 eV above that.", "The remaining notes are on the crystal's structure and ground state.", "The ground state's moments on plutonium are the spins alone, without the orbital moments that spin–orbit coupling brings. The real moments on plutonium, and their order, may be quite different, or they may vanish.", "The magnetic order is undecided, since the lowest states are too close to rank with confidence. The spins lie 8.1 Å or more apart and hardly couple, so they would be paramagnetic at all but the lowest temperatures.", "An order of the f orbitals strains the crystal by up to 0.3% and shifts atoms by up to 0.02 Å, which is averaged out in the structure that is given.", "The electrons with a U may settle in several states, and this is the lowest that a search found in this cell."]}, "run_times": {"this_property": ["r²SCAN+U single point with density of states, 2 runs (18 atoms, 48 k-points, 256-point k-mesh for the density of states, spin-polarised): 3.8 to 4.3 min each on 16 vCPUs (Intel Xeon).", "Of these, the runs added for the analysis of the shells (methods run: r²SCAN+U) used 69 vCPU-minutes.", "Of these, the runs added for the analysis of the band edges (methods run: r²SCAN+U) used 61 vCPU-minutes.", "A calculation may also rest on runs that weren't added for it."]}}